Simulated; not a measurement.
{"formula": "La3Ga4Al4", "space_group": "Immm", "property": "orbital make-up of the electronic states", "method": {"name": "r²SCAN, with Löwdin's projections of the states", "program": "our DFT code", "known_error": "In our tests on 61 crystals, our DFT code and VASP agreed within 0.05 eV on a centre and 1 point on a share nine times in ten, but another choice of orbitals often changes a share by 10 to 60% of itself, and typically moves a centre by 0.1 eV, or by 0.3 for an early metal's d and 0.7 for a metal's p."}, "notes": ["Our DFT code projects the states on free atoms' orbitals, made orthogonal by Löwdin's method, and our own script averages over energy, so counts and shares are approximate.", "A shell's centre is the mean energy of the middle 80% of its filled states, over all its element's atoms, and its marks are the means around their 10% and 90% points. Its count includes its share of the bonds, so a formally empty shell has one too.", "Energies are from the Fermi level, and states are counted down to −12 eV, or −17 for La 5d, Ga 4s, Ga 4p and Al 3p. A shell may have gaps between its marks, so its centre is a mean and needn't be a level. Weight in a distant band can pull a mark far out, and the centre too.", "Densities of states are of both spins, and are converged to about 5%, except beside narrow peaks and in dips. Those at the Fermi level are averaged over about 0.1 eV, so beside a steep edge they take in its tail.", "The rest of the states lies in shells that aren't named, such as most elements' outer s, or in no orbital, as between the atoms. Most metals' empty p shells aren't projected on, so their neighbours' counts and shares take in part of that weight.", "The d shell of La is wide enough to take in part of the neighbours' states, so its weight in the filled states and at the Fermi level can be too high.", "The f shell of La is empty in the free atom, so its count is mixed in from other states, and its weight in the filled states and at the Fermi level depends much on the projection."], "structure": {"cell": {"a": 4.398, "b": 4.344, "c": 25.846}, "sites": [["La", "2a", 0, 0, 0], ["La", "4j", 0.5, 0, 0.3537], ["Ga", "4i", 0, 0, 0.4519], ["Ga", "4j", 0.5, 0, 0.1925], ["Al", "4i", 0, 0, 0.2497], ["Al", "4j", 0.5, 0, 0.0951]], "relaxed_in": "r²SCAN", "starting_structure": "a calculated one from the Alexandria database"}, "values": {"filled_shells": {"La 5d": {"electrons_per_atom": 2.2, "centre_eV": -1.91, "lower_mark_eV": -6.4, "upper_mark_eV": -0.3}, "La 4f": {"electrons_per_atom": 0.1, "centre_eV": -1.57, "lower_mark_eV": -4.7, "upper_mark_eV": -0.2}, "Ga 4s": {"electrons_per_atom": 1.0, "centre_eV": -6.94, "lower_mark_eV": -8.9, "upper_mark_eV": -3.5}, "Ga 4p": {"electrons_per_atom": 2.3, "centre_eV": -2.7, "lower_mark_eV": -6.3, "upper_mark_eV": -0.7}, "Al 3p": {"electrons_per_atom": 2.0, "centre_eV": -3.07, "lower_mark_eV": -7.9, "upper_mark_eV": -0.7}}, "states_at_the_fermi_level_per_eV_per_atom": 0.31, "mean_states_per_eV_per_atom_in_ranges_from_the_fermi_level": {"−1.5 to 0 eV": 0.55, "−0.3 to 0 eV": 0.41, "0 to 0.3 eV": 0.28, "0 to 1.5 eV": 0.48}, "shares_at_the_fermi_level_percent": {"La 5d": 53, "Ga 4p": 19, "Al 3p": 17, "La 4f": 5, "Ga 4s": 1, "the rest": 6}, "states_at_the_fermi_level_per_eV_per_atom_of_its_element": {"La 5d": 0.6, "La 4f": 0.054, "Ga 4s": 0.013, "Ga 4p": 0.16, "Al 3p": 0.14}}, "ground_state": {"method": "r²SCAN", "program": "our DFT code", "energy_above_hull_meV_per_atom": 0, "magnetic_order": "none"}, "notes_on_the_results": {"notes": ["Within 1.5 eV of the Fermi level the density of states, per eV and atom and averaged over about 0.1 eV, is highest (0.81) at the upper end of that range. Within 1.5 eV of the Fermi level it is lowest (0.17) at +0.40 eV."]}, "run_times": {"this_property": ["Our DFT code, r²SCAN single point with density of states (11 atoms, 8×8×8 k-mesh, 15×15×15 k-mesh for the density of states): 65 s on 16 vCPUs (AMD EPYC)."]}}